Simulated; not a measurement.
{"formula": "BaMn2Sb2", "space_group": "I4/mmm", "property": "Mössbauer parameters", "of": {"nucleus": "121Sb"}, "method": {"name": "r²SCAN+rVV10", "program": "dft", "known_error": "In our tests its isomer shifts missed 16 measured ones by 0.5 mm/s on average, and its quadrupole couplings missed 83 measured ones of various elements, three of them Sb's, by 10% in the median."}, "notes": ["The parameters are for atoms at rest. Velocities are for the γ ray of 37.13 keV. The coupling is eQVzz, for the ground level's tabulated quadrupole moment Q of −543 mb (Stone, IAEA, INDC(NDS)-0833, 2021).", "The hyperfine field rests on the calculated magnetic order, leaves out its orbital and dipolar parts, and isn't given as a value. At Sb in Pd₂MnSb it was 15% too large (Phys. Rev. C 13, OSTI 7362589).", "The isomer shift is against InSb, from the density at the nucleus by a straight line that is fitted to the measured shifts of 16 sites. In our tests that line put InSb itself at +0.47 mm/s, and not at zero. How well it ranks similar crystals hasn't been tested.", "Spin–orbit coupling is left out, which can move the gradients at and beside Sb. In our tests it moved some heavy elements' by next to nothing, and Bi's in Bi₂Se₃ by over half.", "The gradients are those of the magnetic state, whose order, uneven filling of the orbitals or slight distortion can give a site a gradient or an asymmetry that the structure's symmetry forbids.", "The remaining notes are on the crystal's structure and ground state.", "Without a U, the gap in r²SCAN+rVV10 of a compound with moments on an open d shell can be several times too narrow.", "r²SCAN+rVV10 can choose the wrong magnetic order, or give one to a crystal that really has none."], "structure": {"cell": {"a": 4.396, "c": 14.269}, "sites": [["Ba", "2a", 0, 0, 0], ["Mn", "4d", 0, 0.5, 0.25], ["Sb", "4e", 0, 0, 0.3643]], "relaxed_in": "r²SCAN+rVV10", "starting_structure": "a calculated one from the Materials Project"}, "values": {"sites": {"Sb": {"isomer_shift_mm_per_s": 1.2, "quadrupole_coupling_mm_per_s": -0.07, "Vzz_1e21_V_per_m2": 0.148, "asymmetry": 0, "Vzz_axis": "along c", "contact_hyperfine_field_T": null}}}, "ground_state": {"method": "r²SCAN+rVV10", "program": "dft", "energy_above_hull_meV_per_atom": 0, "magnetic_order": "antiferromagnetic"}, "notes_on_the_results": {"notes": ["At Sb the calculation gives a contact hyperfine field of zero.", "By Löwdin's projections, Sb's valence shell holds 1.63 s and 4.23 p electrons, of which the p orbital along the axis of Vzz holds 1.41 electrons, and the two across it 1.41 each on average. These counts move charge from anions to cations, so they compare only between sites with like neighbours, and to about 0.03 electron. In our tests an imbalance of under 0.2 electron followed the gradient poorly. In a few test crystals an s electron was worth about −19 mm/s of shift, and a p electron +1."]}, "run_times": {"this_property": ["r²SCAN+rVV10 single point with electric field gradients (5 atoms, 288 k-points, spin-polarised): 35 s on 4 vCPUs (Intel Xeon).", "r²SCAN+rVV10 single point (5 atoms, 288 k-points, spin-polarised): 42 s on 4 vCPUs (Intel Xeon).", "Together these used 5.1 vCPU-minutes."]}}